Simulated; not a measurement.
{"formula": "KNa2PbF8", "space_group": "P2/m", "property": "magnetic ground state among collinear orders", "method": {"name": "r²SCAN", "program": "dft", "known_error": "On insulators without a U in our tests, it told rightly whether a magnet has a net moment or is an antiferromagnet in 124 of 135, missed measured ordered moments by 0.4 μB on average, and gave an order to 9 of 22 that really have none. Its competing phases and elements may have used any of our builds. Put on one zero, their energies agreed within 0.13 meV per atom in nine of ten, but about one magnetic run in fifty ended in another state."}, "notes": ["The moments are spins alone, and a site's is that within a sphere whose radius is about 0.4 of its atom's shortest bond.", "A label such as F1 counts that element's sites, in the structure's order.", "The values with spin–orbit coupling rest on a further run, with no atom moved and the spins started along c. All the others leave it out.", "Where the moments lie on non-metals, the gap in r²SCAN can be far narrower than a hybrid functional's."], "caution": "Some of these results are doubtful; see the notes after them.", "values": {"magnetic_order": "antiferromagnetic", "kind_of_order_is_decided_in_this_method": true, "net_moment_μB_per_formula_unit": 0.0, "site_moments_μB": {"F1": [0.48, -0.48]}, "with_spin_orbit": {"sizes_of_spin_moments_μB": {"F": {"from": 0.0, "to": 0.48}}}, "without_it_on_the_same_k_points": {"sizes_of_spin_moments_μB": {"F": {"from": 0.0, "to": 0.48}}}, "list_of_orders": [{"order": "the ground state's order (spins opposed in all of the F1–F1 pairs at 3.23 Å, none at 4.86 Å and all at 7.68 Å)", "energy_meV_per_magnetic_atom": -1.1}, {"order": "spins opposed in all of the F1–F1 pairs at 3.23 Å, none at 4.86 Å and none at 7.68 Å", "energy_meV_per_magnetic_atom": -1.1}, {"order": "spins opposed in all of the F1–F1 pairs at 3.23 Å, all at 4.86 Å and none at 7.68 Å", "energy_meV_per_magnetic_atom": -1.1}, {"order": "spins opposed in all of the F1–F1 pairs at 3.23 Å, all at 4.86 Å and all at 7.68 Å", "energy_meV_per_magnetic_atom": -1.1}, {"order": "parallel spins", "energy_meV_per_magnetic_atom": 0}]}, "structure": {"cell": {"a": 5.077, "b": 7.682, "c": 4.971, "beta": 90.89}, "sites": [["K", "1a", 0, 0, 0], ["Na", "2l", 0.5, 0.2737, 0.5], ["Pb", "1b", 0, 0.5, 0], ["F", "2m", 0.3126, 0, 0.4472], ["F", "2n", 0.2521, 0.5, 0.3335], ["F", "4o", 0.2236, 0.2981, 0.8458]], "relaxed_in": "r²SCAN", "starting_structure": "a calculated one from the Alexandria database"}, "ground_state": {"method": "r²SCAN", "program": "dft", "energy_above_hull_meV_per_atom": 22}, "notes_on_the_results": {"notes": ["By their coarse meshes of k-points, the list's energies can be several meV off.", "Spins are parallel out to 1.97 Å, and opposed in all of the F1–F1 pairs at 3.23 Å. The spins form alternating (1 1 −2) layers, 2.2 Å apart.", "This is the lowest state found from 17 collinear starts. The list's distances and energies, per magnetic atom, are from rougher runs with fewer k-points, on the structure relaxed from parallel spins. With the full k-points, and relaxed only where that promised a gain, this state lies 1.1 meV per magnetic atom below parallel spins. Relaxing this order promised next to no gain, so its structure is the one to which the parallel start relaxed. The list leaves out further states, from −0.1 up. The atoms that count as magnetic here are 1/4 of the F."]}}